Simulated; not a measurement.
{"formula": "LaCo2SnN", "space_group": "Cmcm", "property": "relaxed structure and formation energy", "method": {"name": "r²SCAN", "program": "dft", "known_error": "On magnetic metals in our tests, it missed measured formation enthalpies by 0.08 eV per atom and volumes by 2% on average. Its competing phases and elements may have used any of our builds. Put on one zero, their energies agreed within 0.13 meV per atom in nine of ten, but about one magnetic run in fifty ended in another state."}, "notes": ["A learned potential took the relaxation's first steps, and DFT finished it. No distortion of lower symmetry was looked for, except any that an order of spins or orbitals brings, so the crystal may be unstable against one.", "The values with spin–orbit coupling rest on a further run, with no atom moved and the spins started along c. All the others leave it out.", "The hull is built from a list of measured and predicted phases of these elements, in the same method. Most of those were relaxed by a learned potential and then loosely by DFT, which in a few left the potential's cell as it was.", "In our tests the cohesive energies of 22 transition metals missed by 0.4 eV per atom on average, and a compound carries its elements' errors in proportion.", "The states at the Fermi level are averaged over about 0.1 eV.", "Our list of phases has no other structure of this formula, so none was compared.", "r²SCAN can give a metal moments that are too large, or that the real one lacks, and can choose the wrong order.", "r²SCAN puts the magnetic metals Cr, Fe and Co too low in energy beside many of their compounds, so this crystal's energy above the hull may be too high."], "structure": {"cell": {"a": 4.048, "b": 11.722, "c": 6.971}, "sites": [["La", "4c", 0, 0.4464, 0.25], ["Co", "8f", 0, 0.1462, 0.0587], ["Sn", "4c", 0, 0.7263, 0.25], ["N", "4a", 0, 0, 0]], "relaxed_in": "r²SCAN", "before_relaxation": {"source": "a calculated one from the Alexandria database", "space_group": "Cmcm", "cell": {"a": 4.041, "b": 11.776, "c": 6.972}, "sites": [["La", "4c", 0, 0.4489, 0.25], ["Co", "8f", 0, 0.1436, 0.0588], ["Sn", "4c", 0, 0.7274, 0.25], ["N", "4a", 0, 0, 0]]}}, "values": {"formation_energy_eV_per_atom": -0.507, "energy_above_hull_meV_per_atom": 105, "cohesive_energy_eV_per_atom": 4.79, "band_gap_eV": 0.0, "states_at_fermi_level_per_eV_per_atom": 0.4, "unenhanced_sommerfeld_coefficient_mJ_per_K2_per_mol_of_atoms": 0.93, "density_g_per_cm3": 7.82, "volume_Å3_per_atom": 16.54, "magnetic_order": "antiferromagnetic", "kind_of_order_is_decided_in_this_method": true, "net_moment_μB_per_formula_unit": 0.0, "formation_energy_with_spin_orbit_eV_per_atom": -0.509, "band_gap_with_spin_orbit_eV": 0.0, "states_at_fermi_level_with_spin_orbit_per_eV_per_atom": 0.4, "dimensions_of_bonding": 3, "is_polar": false, "nearest_neighbours_Å": {"Co–N": 1.76, "Co–Sn": 2.6, "La–N": 2.74}, "neighbours": {"La": "4 N at 2.74 Å, 8 Co (4 at 3.15 and 4 at 3.37 Å), 3 Sn at 3.28 Å and 2 La at 3.71 Å", "Co": "1 N at 1.76 Å, 3 Sn (2 at 2.60 and 1 at 2.62 Å), 1 Co at 2.67 Å and 4 La (2 at 3.15 and 2 at 3.37 Å) [2 more Co at 3.27 Å]", "Sn": "6 Co (4 at 2.60 and 2 at 2.62 Å) and 3 La at 3.28 Å", "N": "2 Co at 1.76 Å (180° apart) and 4 La at 2.74 Å [NCo₂La₄ octahedron, angles 85 to 95°]"}, "lowest_mixture_of_other_formulas": [{"formula": "LaN", "space_group": "I4mm", "share_of_atoms": 0.4, "formation_energy_eV_per_atom": -1.531, "structure_is_from": "our own calculations"}, {"formula": "Co", "share_of_atoms": 0.4}, {"formula": "Sn", "share_of_atoms": 0.2}], "energy_above_that_mixture_meV_per_atom": 105}, "notes_on_the_results": {"notes": ["Through its 4 N, La shares edges with 4 La, and corners with 4 La (La–N–La 180°). That count leaves out Co and Sn.", "The formation energy is relative to double hcp La, ferromagnetic fcc Co (lower in r²SCAN than its usual form), grey Sn and N₂ molecules.", "The LaN in the mixture lies 12 meV per atom below a measured form, which is in space group Fm-3m (COD 1537959)."]}, "run_times": {"relaxation_and_ground_state": ["The learned potential PET-OMat, first guess at the structure, which DFT may not use (10 atoms): 10 s on 4 vCPUs (AMD EPYC).", "r²SCAN single point, 7 runs (10 atoms): from 9 s (300 k-points, light settings) to 26 s (300 k-points, spin-polarised, light settings) on 4 vCPUs (AMD EPYC), summing to 2.1 min.", "r²SCAN single point, 15 runs (spin-polarised): from 13 s (20 atoms, 150 k-points, light settings) to 42 s (20 atoms, 336 k-points) on 16 vCPUs, summing to 5.2 min.", "r²SCAN relaxation, 7 runs (spin-polarised): from 16 s (10 atoms, 240 k-points, 6 steps) to 49 s (20 atoms, 120 k-points, 7 steps) on 16 vCPUs (AMD EPYC), summing to 3.4 min.", "r²SCAN single point with band energies (20 atoms, 336 k-points, bands at 147 k-points, spin-polarised): 57 s on 16 vCPUs (AMD EPYC).", "r²SCAN single point with density of states (20 atoms, 64 k-points, 512-point k-mesh for the density of states, spin-polarised): 21 s on 16 vCPUs (AMD EPYC).", "r²SCAN+SOC single point with density of states (20 atoms, 64 k-points, 512-point k-mesh for the density of states): 2.8 min on 16 vCPUs (AMD EPYC).", "Together these used 3.5 vCPU-hours."]}}